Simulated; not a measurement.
{"formula": "FeAm3O6", "space_group": "Cmc2_1", "property": "relaxed structure and formation energy", "method": {"name": "r²SCAN+U (U = 2.5 eV on Fe)", "program": "dft", "known_error": "On oxides and halides with a U in our tests, it missed measured formation enthalpies by 0.03 eV per atom and volumes by 1% on average."}, "notes": ["DFT took every step of the relaxation. No distortion of lower symmetry was looked for, except any that an order of spins or orbitals brings, so the crystal may be unstable against one.", "The values with spin–orbit coupling rest on a further run, with no atom moved and the spins started along c. All the others leave it out. With Pa to Cm we haven't tested the coupling's effect on the formation energy against measurement, and it can differ much between functionals and between programs.", "The hull is built from a list of measured and predicted phases of these elements, in the same method. Most of those were relaxed by a learned potential and then loosely by DFT, which in a few left the potential's cell as it was.", "The energies of the metals with a U, and of O₂, F₂ and Cl₂, each have a shift that is fitted to measured formation enthalpies.", "The density takes Am's mass number as 243.", "A label such as Am1 counts that element's sites, in the structure's order.", "The formation energy is relative to Fe's fitted energy, distorted double hcp Am (antiferromagnetic in r²SCAN, unlike the real metal) and O₂'s fitted energy.", "Our list of phases has no other structure of this formula, so none was compared.", "Nearly all the compounds of Am from which the hull is built are copies of like elements' compounds, so a missing competing phase is likelier than usual.", "A partly filled 5f shell has several states in r²SCAN, and a calculation can end in one that is up to 0.1 eV per atom above the lowest, with another gap and another ranking of the magnetic orders. In our tests against measurement, r²SCAN bound trivalent americium too weakly, by about 0.8 eV for each Am atom, and tetravalent by 0.4. So it can make americium divalent where it really isn't.", "The moments on americium are the spins alone, without the orbital moment. In trivalent americium, the usual kind, the orbital moment cancels the spin, so americium may really have no moment.", "Americium has no stable isotope, so this crystal is radioactive.", "With spin–orbit coupling a gap in r²SCAN+U is usually too narrow, so it needn't be nearer the real one than the gap without.", "r²SCAN+U can choose the wrong magnetic order, or give one to a crystal that really has none."], "caution": "Some of these results are doubtful; see the notes after them.", "values": {"formation_energy_eV_per_atom": -2.937, "energy_above_hull_meV_per_atom": 7, "band_gap_eV": 0.19, "gap_is_direct": false, "least_direct_gap_eV": 0.27, "density_g_per_cm3": 10.12, "volume_Å3_per_atom": 14.46, "magnetic_order": "ferrimagnetic", "kind_of_order_is_decided_in_this_method": true, "net_moment_μB_per_formula_unit": 13.0, "formation_energy_with_spin_orbit_eV_per_atom": -2.983, "band_gap_with_spin_orbit_eV": 0.0, "dimensions_of_bonding": 3, "is_polar": true, "nearest_neighbours_Å": {"Fe–O": 1.89, "Am–O": 2.26}, "neighbours": {"Fe": "4 O (1 at 1.89, 1 at 1.90 and 2 at 1.92 Å) [FeO₄ tetrahedron, angles 94 to 123°]", "Am1": "7 O at 2.33 to 2.45 Å", "Am2": "7 O at 2.26 to 2.63 Å", "O1": "1 Fe at 1.90 Å and 4 Am (2 at 2.60 and 2 at 2.63 Å)", "O2 and O3": "1 Fe at 1.89 to 1.92 Å and 3 Am at 2.37 to 2.45 Å", "O4": "4 Am (1 at 2.26, 2 at 2.33 and 1 at 2.40 Å)"}, "shortest_distances_of_other_pairs_Å": {"Fe–Am": 3.25, "Am–Am": 3.49}, "lowest_mixture_of_other_formulas": [{"formula": "Am7O12", "space_group": "R-3", "share_of_atoms": 0.713, "formation_energy_eV_per_atom": -3.3, "structure_is_by_analogy": true}, {"formula": "Fe5Am3O12", "space_group": "Ia-3d", "share_of_atoms": 0.25, "formation_energy_eV_per_atom": -2.369, "structure_is_by_analogy": true}, {"formula": "Fe", "share_of_atoms": 0.037}], "energy_above_that_mixture_meV_per_atom": 7}, "structure": {"cell": {"a": 9.094, "b": 11.468, "c": 5.546}, "sites": [["Fe", "4a", 0, 0.1908, 0], ["Am", "4a", 0, 0.3927, 0.4244], ["Am", "8b", 0.192, 0.1064, 0.4621], ["O", "4a", 0, 0.0403, 0.1435], ["O", "4a", 0, 0.2148, 0.6627], ["O", "8b", 0.1542, 0.264, 0.1798], ["O", "8b", 0.1597, 0.4841, 0.6938]], "relaxed_in": "r²SCAN+U (U = 2.5 eV on Fe)", "before_relaxation": {"source": "a guess, made by putting other elements into another crystal's structure, with its cell estimated from like compounds, by learned potentials and a fit to DFT's volumes", "space_group": "Cmc2_1", "cell": {"a": 9.087, "b": 11.39, "c": 5.569}, "sites": [["Fe", "4a", 0, 0.1919, 0], ["Am", "4a", 0, 0.3973, 0.4226], ["Am", "8b", 0.1932, 0.1061, 0.4692], ["O", "4a", 0, 0.0399, 0.1454], ["O", "4a", 0, 0.2161, 0.6628], ["O", "8b", 0.156, 0.2628, 0.1753], ["O", "8b", 0.1603, 0.4852, 0.6967]]}}, "notes_on_the_results": {"notes": ["Through its 4 O, Fe shares edges with 3 Am, and corners with 7 Am. Through its 7 O, Am1 shares edges with 1 Fe and 8 Am, and corners with 1 Fe and 2 Am. Through its 7 O, Am2 shares a face with 1 Am, edges with 1 Fe and 5 Am, and corners with 3 Fe and 5 Am.", "The relaxed crystal is itself among the listed phases, one built by analogy with a form of Sm₃FeO₆.", "The lowest calculated mixture of competing phases rests on the fitted energy of Fe, with which that metal's compounds are usually off by 0.1 eV for each of its atoms, and seldom by over 0.3. Alloys and other metal-rich compounds of Fe are left out in r²SCAN+U, and one of them might lower the mixture.", "Occupations of the d shells' natural orbitals, out of 1 for each spin, with U = 2.5 eV on Fe: Fe, majority 1.00 × 2, 0.99 × 3 and minority 0.25, 0.24, 0.23, 0.14, 0.13.", "The electrons with a U may settle in several states, and this is the lowest that a search found in this cell.", "The band gap is indirect, from the zone-boundary point k = (0, 1, 0) to a point near k = (0.64, 0, 0.43). Both edges of the gap belong to the majority spin. The least direct gap within one spin lies at the zone-boundary point k = (0, 1, 0). r²SCAN puts the filled 5f levels of americium too high and the empty ones too low, so the real gap may be much wider than r²SCAN's, as it was by 1.5 to 2 eV in our tests of three dioxides. Here k is in the reciprocal axes of the conventional cell.", "With spin–orbit coupling any gap is at most 0.03 eV."]}, "run_times": {"relaxation_and_ground_state": ["r²SCAN+U single point, 9 runs (20 atoms, spin-polarised): from 44 s (16 k-points, light settings) to 3.4 min (36 k-points) on 4 vCPUs (Intel Xeon), summing to 15 min.", "r²SCAN+U single point, 54 runs (spin-polarised): from 17 s (20 atoms, 72 k-points, light settings) to 99 s (20 atoms, 128 k-points) on 16 vCPUs, summing to 36 min.", "r²SCAN+U search for the lowest filling of the orbitals, 2 runs (20 atoms, 8 k-points, spin-polarised, light settings): 42 s to 2.4 min each on 4 vCPUs (Intel Xeon).", "r²SCAN+U relaxation, 3 runs (spin-polarised): from 2.1 min (20 atoms, 72 k-points, 7 steps) to 6.0 min (40 atoms, 36 k-points, 7 steps) on 16 vCPUs, summing to 10 min.", "r²SCAN+U single point with band energies, 3 runs (20 atoms, spin-polarised): from 34 s (48 k-points, bands at 14 k-points) to 2.3 min (128 k-points, bands at 87 k-points) on 16 vCPUs, summing to 4.5 min.", "r²SCAN+U+SOC single point with band energies (20 atoms, 48 k-points, bands at 14 k-points): 4.7 min on 16 vCPUs (Intel Xeon).", "Together these used 16 vCPU-hours."]}}